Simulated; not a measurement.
{"material": "amorphous Ge₄₅Si₁₈Se₃₇", "family": "selector and phase-change alloys", "design": {"base": "Ge", "second": "Se", "second_percent": 37, "third": "Si", "third_percent": 18, "fourth": null, "fourth_percent": 0}, "nominal_atomic_percent": {"Ge": 45.0, "Se": 37.0, "Si": 18.0}, "method": "One cell of this glass, which learned potentials quenched from the melt and DFT then relaxed. One cell's values scatter about the glass's. The melts were cooled under a load, which was chosen to bring six trial glasses near their measured densities. So fast a quench leaves more disorder than a real glass has, and the composition may really crystallise or unmix. The cells were relaxed in r²SCAN+rVV10 at one k-point, without spin, first by VASP and then more tightly by our DFT code, which moved this cell's atoms by up to 0.06 Å. The density, the neighbours, the spectrum and HSE06's levels are our DFT code's, of the cells as it left them. The moduli, the formation energy and any dielectric constant are VASP's, of the cells as VASP had left them. A cell counts as relaxed if no force is over 0.15 eV/Å. A learned potential proposes how the ions follow a strain or a field, and directions in which it slides are pinned. That can leave one cell's modulus a fifth too high. The moduli are Voigt's averages, an upper bound. Neighbours are counted within 0.4 Å of the sum of their covalent radii but not across four-membered rings, and their means are over the atoms. The mean bond length averages each kind of bond's median. The formation energy is from the elements' crystals and molecules, whose runs had their own cutoff and k-meshes, with no correction. The electrons' responses are plain r²SCAN's. The spectrum is our DFT code's, of independent electrons on a 2×2×2 mesh, with the empty bands raised by HSE06's shift. Tauc's line is fitted where α is 100,000 to 400,000 per cm. The index is at 1550 nm, from that spectrum alone. The index leaves out the defects' absorption, below the Tauc gap or under 0.25 eV in r²SCAN. From that cut up to the foot of the range of Tauc's fit, or to 0.2 eV above the cut if that is higher, ε₂ is capped by a curve of Tauc's form, (1 − cut/E)², which is scaled to meet the spectrum there, so that ε₂ falls to zero with no step. That shape is a choice. The cut, and the share of ε₂ that the cap keeps, are the whole glass's. A nearly gapless cell's index can be a fifth from the others'. In plain r²SCAN this cell's gap is 0.32 eV at Γ, but it has none on the spectrum's mesh, so a gap at Γ overstates its band gap.", "check_against_measurements": {"summary": "Against measurements on chalcogenide films and glasses, this method's mean error, and its root-mean-square error in a change, were: density 3% low and 4% (32 cases, and 1 with no value); Young's modulus 14% low and 20% (32 cases); index 7% high and 11% (18 cases); dielectric constant κ 4% high and 24% (8 cases, and 2 with no value); Tauc gap 22% low and 29% (27 cases). Over amorphous materials of all sorts, they were 1% high and 2% for 50 bond lengths, and 1% high and 13% for 53 coordination numbers. Between like materials the Tauc gap did no better than predicting no change. There were too few cases to judge dielectric constant κ. No formation energy or thermal conductivity was compared. The check didn't have the cap on the spectrum, or our DFT code's relaxation, spectra and levels, so the errors with those are untested.", "properties": {"density": {"bar": "met", "least_change_taken_as_resolved": "10%"}, "Young's modulus": {"bar": "missed, with an error in a change of 20%, against a bar of 13% and 44% for predicting no change", "least_change_taken_as_resolved": "22%"}, "refractive index": {"bar": "missed, with an error in a change of 11%, against a bar of 3.5% and 22% for predicting no change", "least_change_taken_as_resolved": "13%"}, "mean bond length": {"bar": "missed, with an error in a change of 2.7% among films, against a bar of 2% and 22% for predicting no change", "least_change_taken_as_resolved": "4%"}, "mean coordination number": {"bar": "missed, with an error in a change of 13% (15% among films), against a bar of 10% and 69% for predicting no change", "least_change_taken_as_resolved": "17%"}}, "failed": {"Tauc gap, between like materials": "an error in a change of 29%, against a bar of 9% and 24% for predicting no change"}}, "atoms_in_the_cell": {"Ge": 45, "Se": 37, "Si": 18}, "density_g_per_cm3": 4.197, "youngs_modulus_gpa": null, "mean_coordination": 3.22, "mean_bond_length_angstrom": 2.417, "formation_energy_ev_per_atom": -0.066, "refractive_index": 3.261, "tauc_gap_ev": null, "bulk_modulus_gpa": null, "shear_modulus_gpa": null, "hse06_gap_between_levels_at_gamma_ev": 0.481, "failures": ["It gave no response to a field. As VASP had left it, its gap in r²SCAN is under 0.25 eV, which is too narrow for a finite field."], "structure_from_the_learned_potential": {"cubic_cell_side_angstrom": 13.884, "positions_angstrom": {"Ge": [[0.257, 0.387, 2.636], [13.268, 5.16, 10.029], [6.094, 2.294, 1.555], [1.83, 1.942, 8.898], [1.418, 8.085, 8.198], [5.905, 12.241, 6.948], [12.986, 3.206, 6.147], [13.614, 2.545, 0.775], [1.617, 6.116, 13.518], [2.215, 9.373, 6.122], [11.273, 5.027, 11.56], [2.584, 1.751, 6.6], [13.581, 9.912, 11.542], [13.125, 7.575, 3.822], [8.73, 2.095, 4.742], [12.566, 0.688, 6.419], [1.007, 2.137, 12.575], [3.145, 3.476, 10.374], [12.556, 12.201, 11.925], [10.329, 10.488, 9.65], [2.79, 11.709, 9.221], [5.524, 0.023, 5.004], [1.199, 4.515, 11.6], [12.701, 13.067, 8.491], [8.354, 3.352, 1.202], [2.267, 13.312, 5.769], [4.516, 10.78, 12.551], [13.368, 11.217, 4.052], [10.549, 7.328, 12.033], [13.618, 3.217, 8.596], [7.038, 0.96, 3.4], [11.727, 0.979, 2.946], [0.989, 8.729, 13.338], [10.849, 12.852, 10.194], [0.743, 13.593, 11.951], [13.437, 11.971, 1.767], [9.711, 2.147, 13.316], [1.142, 13.543, 9.539], [11.559, 12.267, 0.31], [10.223, 0.309, 1.113], [1.72, 9.683, 10.094], [3.425, 11.464, 6.887], [1.435, 10.753, 0.826], [11.852, 8.669, 10.441], [2.566, 12.312, 13.132]], "Se": [[8.814, 11.451, 3.594], [10.204, 4.038, 7.373], [7.932, 5.5, 0.255], [10.494, 0.353, 5.054], [8.24, 10.14, 10.782], [8.619, 1.131, 8.609], [4.717, 2.365, 11.815], [11.855, 7.194, 6.947], [9.631, 10.307, 7.323], [7.147, 8.477, 1.829], [11.54, 9.573, 4.382], [3.74, 7.851, 4.984], [4.872, 11.717, 10.356], [6.437, 7.134, 11.614], [7.003, 12.115, 0.661], [8.608, 6.958, 8.807], [1.353, 3.141, 5.144], [3.967, 5.85, 0.03], [3.534, 13.543, 3.772], [9.203, 4.018, 10.864], [11.557, 3.907, 13.718], [12.104, 1.847, 9.955], [2.763, 9.995, 2.648], [5.77, 4.415, 9.365], [13.374, 10.677, 7.575], [5.207, 0.334, 8.408], [2.49, 5.888, 7.939], [1.1, 4.57, 1.608], [3.673, 0.068, 0.62], [3.105, 8.769, 11.843], [9.388, 6.084, 3.764], [4.597, 3.678, 2.95], [11.822, 3.397, 3.237], [9.992, 10.219, 0.179], [5.228, 8.235, 8.301], [12.8, 7.761, 1.246], [5.923, 5.458, 5.8]], "Si": [[11.622, 9.49, 6.712], [8.307, 13.246, 2.222], [1.014, 9.415, 4.035], [3.343, 3.923, 1.106], [4.312, 6.752, 6.829], [9.581, 3.824, 3.232], [4.948, 1.744, 6.624], [8.48, 7.897, 10.913], [6.441, 6.664, 9.399], [8.321, 2.768, 6.999], [0.054, 13.359, 4.912], [10.698, 7.977, 0.477], [10.114, 2.715, 9.253], [8.189, 10.473, 1.664], [3.216, 2.062, 13.489], [8.897, 6.954, 1.681], [13.095, 7.317, 8.888], [6.16, 3.687, 7.199]]}}, "structure_relaxed_by_dft": {"cubic_cell_side_angstrom": 13.837, "positions_angstrom": {"Ge": [[0.226, 0.338, 2.526], [13.243, 5.165, 10.029], [6.032, 2.298, 1.591], [1.895, 1.978, 8.844], [1.392, 8.051, 8.198], [5.866, 12.184, 6.959], [13.044, 3.096, 6.13], [13.587, 2.618, 0.92], [1.553, 6.144, 13.463], [2.146, 9.315, 6.129], [11.23, 4.988, 11.519], [2.585, 1.768, 6.514], [13.542, 9.915, 11.5], [13.088, 7.493, 3.821], [8.716, 2.087, 4.7], [12.547, 0.651, 6.4], [1.017, 2.153, 12.657], [3.199, 3.54, 10.356], [12.483, 12.18, 11.895], [10.272, 10.432, 9.612], [2.78, 11.704, 9.17], [5.503, 13.792, 4.984], [1.2, 4.488, 11.601], [12.644, 13.058, 8.472], [8.337, 3.238, 1.161], [2.237, 13.27, 5.75], [4.477, 10.771, 12.458], [13.266, 11.163, 4.025], [10.494, 7.271, 12.002], [13.644, 3.267, 8.566], [7.0, 0.945, 3.387], [11.618, 0.833, 2.956], [1.003, 8.73, 13.262], [10.785, 12.777, 10.154], [0.705, 13.583, 11.942], [13.338, 11.853, 1.73], [9.703, 2.075, 13.19], [1.136, 13.537, 9.515], [11.457, 12.164, 0.288], [10.137, 0.284, 1.078], [1.707, 9.698, 10.043], [3.395, 11.403, 6.835], [1.448, 10.722, 0.836], [11.804, 8.642, 10.419], [2.55, 12.275, 13.07]], "Se": [[8.862, 11.426, 3.579], [10.249, 4.014, 7.284], [7.974, 5.415, 0.212], [10.437, 0.284, 5.088], [8.175, 10.091, 10.72], [8.619, 1.122, 8.517], [4.753, 2.547, 11.875], [11.853, 7.161, 6.911], [9.603, 10.295, 7.276], [7.124, 8.405, 1.917], [11.478, 9.463, 4.355], [3.64, 7.77, 4.98], [4.888, 11.654, 10.26], [6.398, 7.075, 11.607], [6.853, 12.001, 0.761], [8.538, 6.91, 8.768], [1.351, 3.141, 5.004], [3.89, 5.949, 0.099], [3.481, 13.586, 3.745], [9.207, 3.98, 10.749], [11.509, 3.864, 13.668], [12.156, 1.833, 9.853], [2.75, 9.979, 2.691], [5.73, 4.379, 9.32], [13.334, 10.691, 7.5], [5.128, 0.377, 8.34], [2.457, 5.835, 7.99], [1.084, 4.698, 1.683], [3.846, 0.081, 0.497], [3.098, 8.719, 11.753], [9.374, 5.984, 3.749], [4.642, 3.787, 3.014], [11.89, 3.257, 3.302], [9.887, 10.161, 0.118], [5.144, 8.233, 8.308], [12.747, 7.84, 1.258], [5.97, 5.539, 5.831]], "Si": [[11.591, 9.458, 6.687], [8.25, 13.189, 2.201], [0.967, 9.373, 4.043], [3.327, 4.016, 1.213], [4.263, 6.722, 6.837], [9.62, 3.759, 3.164], [4.954, 1.761, 6.517], [8.433, 7.852, 10.88], [6.374, 6.652, 9.383], [8.312, 2.791, 6.943], [0.06, 13.343, 4.823], [10.641, 7.938, 0.485], [10.15, 2.683, 9.156], [8.152, 10.402, 1.698], [3.253, 2.131, 13.548], [8.854, 6.876, 1.68], [13.043, 7.285, 8.881], [6.141, 3.701, 7.132]]}}, "structure_as_vasp_had_left_it": {"cubic_cell_side_angstrom": 13.844, "positions_angstrom": {"Ge": [[0.235, 0.34, 2.524], [13.246, 5.17, 10.04], [6.028, 2.311, 1.593], [1.906, 1.988, 8.856], [1.391, 8.051, 8.205], [5.87, 12.188, 6.961], [13.056, 3.097, 6.132], [13.596, 2.624, 0.94], [1.542, 6.159, 13.485], [2.14, 9.312, 6.132], [11.228, 4.99, 11.522], [2.59, 1.771, 6.519], [13.546, 9.924, 11.508], [13.088, 7.482, 3.826], [8.724, 2.084, 4.69], [12.554, 0.651, 6.402], [1.028, 2.161, 12.682], [3.203, 3.573, 10.362], [12.49, 12.192, 11.901], [10.272, 10.441, 9.619], [2.783, 11.713, 9.171], [5.504, 13.794, 4.98], [1.196, 4.498, 11.621], [12.65, 13.074, 8.482], [8.342, 3.229, 1.14], [2.24, 13.277, 5.749], [4.488, 10.775, 12.464], [13.267, 11.163, 4.024], [10.489, 7.273, 12.012], [13.657, 3.275, 8.572], [6.999, 0.942, 3.38], [11.626, 0.824, 2.951], [1.003, 8.742, 13.272], [10.783, 12.792, 10.162], [0.712, 13.596, 11.959], [13.347, 11.86, 1.727], [9.706, 2.065, 13.167], [1.141, 13.552, 9.525], [11.459, 12.165, 0.288], [10.135, 0.282, 1.069], [1.705, 9.705, 10.047], [3.396, 11.403, 6.832], [1.457, 10.731, 0.843], [11.804, 8.649, 10.429], [2.565, 12.289, 13.087]], "Se": [[8.866, 11.434, 3.587], [10.26, 4.018, 7.28], [7.968, 5.417, 0.208], [10.44, 0.276, 5.087], [8.171, 10.094, 10.728], [8.63, 1.121, 8.507], [4.762, 2.606, 11.898], [11.864, 7.166, 6.914], [9.606, 10.301, 7.279], [7.126, 8.393, 1.961], [11.475, 9.462, 4.36], [3.628, 7.754, 4.98], [4.894, 11.658, 10.261], [6.394, 7.068, 11.605], [6.844, 11.981, 0.774], [8.545, 6.918, 8.768], [1.358, 3.141, 5.003], [3.884, 5.979, 0.112], [3.481, 13.594, 3.737], [9.206, 3.976, 10.742], [11.506, 3.859, 13.664], [12.163, 1.834, 9.855], [2.752, 9.969, 2.701], [5.747, 4.376, 9.314], [13.338, 10.695, 7.504], [5.139, 0.383, 8.346], [2.461, 5.831, 8.001], [1.089, 4.712, 1.705], [3.894, 0.098, 0.475], [3.097, 8.721, 11.758], [9.375, 5.968, 3.748], [4.667, 3.832, 3.014], [11.903, 3.254, 3.307], [9.879, 10.152, 0.129], [5.144, 8.231, 8.306], [12.744, 7.838, 1.259], [5.982, 5.546, 5.835]], "Si": [[11.596, 9.463, 6.692], [8.248, 13.184, 2.195], [0.96, 9.368, 4.044], [3.332, 4.044, 1.224], [4.263, 6.716, 6.838], [9.633, 3.75, 3.147], [4.963, 1.762, 6.519], [8.43, 7.854, 10.883], [6.38, 6.649, 9.379], [8.324, 2.793, 6.934], [0.059, 13.346, 4.822], [10.637, 7.932, 0.492], [10.159, 2.683, 9.15], [8.151, 10.391, 1.717], [3.272, 2.155, 13.569], [8.852, 6.868, 1.685], [13.045, 7.289, 8.889], [6.154, 3.702, 7.126]]}}, "notes_on_the_results": {"why_null": "Values of tauc_gap_ev that aren't known to be sound are left out. Values of youngs_modulus_gpa, bulk_modulus_gpa and shear_modulus_gpa that aren't known to be sound are left out."}, "run_times": ["melt and quench on a learned NEP in LAMMPS, and an anneal on PET-MAD-S 1.6, 6 runs (100 atoms): 1,246 to 1,340 s each on 4 vCPUs (AMD EPYC).", "r²SCAN+rVV10 relaxation in our DFT code, 6 runs (100 atoms): 58 to 249 s each on 8 vCPUs (AMD EPYC, Intel Xeon).", "r²SCAN optical spectrum and HSE06 levels in our DFT code, 6 runs (100 atoms): 113 to 168 s each on 16 vCPUs (AMD EPYC, Intel Xeon)."]}